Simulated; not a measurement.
{"formula": "AgScSe2", "space_group": "P-3m1", "property": "point defect", "of": {"defect": "Ni on Sc's site"}, "method": {"name": "r²SCAN supercell at one k-point, searched from several starting structures in PBEsol, corrected for its size, and set against HSE06's band edges", "program": "VASP 6.6.1, with our DFT code for the band edges and the permittivity, and pydefect 0.10.1 for the correction", "known_error": "Twenty-nine levels of Ti to Cu, nearly all in tetrahedral semiconductors, were 0.2 eV from measured ones on average, but both in gaps of over 3.5 eV were 0.8 too high; formation energies were 0.5 eV off for Schottky and Frenkel pairs, nearly all in halides, and a like calculation of neutral oxygen vacancies was 0.8 eV off."}, "notes": ["Charges from +1 to −3 were calculated, in a supercell of 48 atoms whose images lie 10.2 Å apart. There, at one mean-value k-point, away from Γ, VASP relaxed 27 defect structures with PBEsol, and then, with r²SCAN, the best at each charge that the defect held. A relaxation stops, often at its first step in the second functional, once it is predicted to gain under 4 meV more in the first or 8 meV in the second, and that gain is counted. One that runs out of steps may have up to 50 meV left. The size correction (after Kumagai and Oba) uses a static permittivity of 16 to 27 by axis.", "The remaining notes are on the crystal's structure and ground state.", "r²SCAN puts Cu's and Ag's filled d levels too high, so such a compound's gap is typically 0.6 to 1.1 eV too narrow, and can close."], "caution": "Some of these results are doubtful; see the notes after them.", "structure": {"cell": {"a": 3.896, "c": 6.627}, "sites": [["Ag", "1a", 0, 0, 0], ["Sc", "1b", 0, 0, 0.5], ["Se", "2d", "1/3", "2/3", 0.2683]], "relaxed_in": "r²SCAN", "starting_structure": "a calculated one from the Materials Project"}, "values": {"host_band_gap_eV": 1.52, "stable_charges": null, "transition_levels": [{"charges": "0/-1", "above_valence_band_eV": null, "below_conduction_band_eV": null}, {"charges": "-1/-3", "above_valence_band_eV": 1.43, "below_conduction_band_eV": 0.08}], "formation_energy_with_fermi_level_at_valence_band_top_eV": {"0": null, "-1": 1.22, "-2": 2.75, "-3": 4.09}, "formation_energy_with_fermi_level_in_mid_gap_eV": 0.46, "growth_for_these_energies": {"favours_the_defect": "most", "chemical_potentials_from_elements_at_0_K_eV": {"Ni": -0.62, "Sc": -4.66}, "in_equilibrium_with": ["solid Ag₂Se from the Materials Project", "solid Ni₃Se₄ from the Materials Project", "solid NiSe₂ from the Materials Project"]}, "unpaired_electrons": {"-1": 2, "-3": 0}, "capture_of_a_carrier": {"charge_before": -3, "captures": "hole", "zero_phonon_line_eV": 1.34, "relaxation_energy_eV": 0.28, "mean_phonon_energy_meV": 24, "huang_rhys_factor": 11.8, "classical_barrier_to_nonradiative_capture_eV": 0.98, "emission_peak_if_radiative_eV": 1.06, "emission_width_at_300_K_eV": 0.3}}, "ground_state": {"method": "r²SCAN", "program": "our DFT code", "energy_above_hull_meV_per_atom": 0, "magnetic_order": "none"}, "notes_on_the_results": {"notes": ["Aligned by the mean electrostatic potential, HSE06's valence-band top lies 0.27 eV below r²SCAN's, and its conduction-band bottom 0.26 eV above r²SCAN's, whose gap is 0.98 eV with the supercell's settings. Unless it is said below, a deep level stays put while those edges move, so its depth changes by that edge's shift.", "The level (0/−1) isn't given: a further hole may well be held like the one before it, but this method can't show how deeply. Whatever that state's energy, the charges +1 and −1 cross 0.08 eV above the valence-band top and 1.44 eV below the conduction-band bottom, so the acceptor level is at least that deep. The level (−1/−3) takes more than one electron at once, but there the charge −2 lies 0.09 eV higher, so near that a negative U isn't shown.", "At a charge of −1, with two unpaired electrons and 76% of the atoms' spin on one Ni, it has 6 Se at 2.65 Å and 2 Ag at 3.31 Å, where Sc had 6 Se at 2.72 Å and 2 Ag at 3.31 Å. At a charge of +1, it has 6 Se at 2.50 to 2.53 Å and 2 Ag at 3.35 Å, where Sc had 6 Se at 2.72 Å and 2 Ag at 3.31 Å. At a charge of −3, it has 3 Se at 2.31 to 2.37 Å, 2 Sc at 2.70 Å and 1 Ag at 2.89 Å, where Sc had 6 Se at 2.72 Å and 2 Ag at 3.31 Å (of which 1 Ag is now 3.93 Å away and 3 Se are now 3.90 to 3.93 Å away), and lies 1.6 Å off the site.", "At a charge of −3 the defect can capture a hole from the valence-band top, which frees 1.34 eV. The atoms then move, by 2.4 amu^½ Å in mass-weighted distance, and give 0.28 eV to phonons, so the emission peaks at 1.06 eV. Of that relaxation, 0.08 eV is the correction for the cell's size, mostly for the ions' polarisation beyond it. The motion and its forces are only those within the cell. By the forces that set off that motion, the phonons' mean energy is 24 meV, and so the Huang–Rhys factor is 12. That makes the band 0.19 eV wide at half its height in the cold, and 0.30 eV at 300 K. The two states' parabolas cross 0.98 eV up, which is the classical barrier to capture without light. Any error in HSE06's gap passes into these energies. This capture is at the level (−2/−3), 1.34 eV above the valence-band top and 0.18 eV below the conduction-band bottom. That isn't among the levels above, since the state at a charge of −2 misses being stable by 0.09 eV where it comes nearest. In that state, with one unpaired electron and 80% of the atoms' spin on one Ni, it has 3 Se at 2.33 to 2.37 Å and 1 Ag at 2.77 Å, where Sc had 6 Se at 2.72 Å and 2 Ag at 3.31 Å (of which 1 Ag is now 3.90 Å away and 3 Se are now 3.67 to 3.83 Å away), and lies 1.4 Å off the site. Stiff modes rule the phonons' mean energy, so the Huang–Rhys factor is a lower bound. This isn't the light of a transition within Ni's own d or f shells, which wasn't calculated. In our tests in GaN, this method's emission peaks were 0.15 to 0.9 eV too low.", "Where Ni has a partly filled d or f shell, its levels are less sure, since r²SCAN misplaces such a shell. That near the conduction-band bottom, and at so high a charge, (−1/−3) may not lie in the gap at all, given the error of the correction for the cell's size.", "These further numbers aren't settled. By r²SCAN's own states, at +1, 0, −1, −2 and −3, (0/−1) lies 0.12 eV inside the valence band. A carrier in a wide orbital is counted from its band edge there, and moves with it from r²SCAN to HSE06. The energy of so spread a hole depends on the cell. At its one k-point, the perfect crystal's highest filled level lies 0.38 eV below the valence-band top.", "Whether a charge more positive than 0 is stable isn't known, since that turns on an energy that this method can't give.", "These numbers aren't settled, and are only for information. The charges that came out stable are +1, −1 and −3. With the Fermi level at the valence-band top, the formation energy came out at 1.06 eV at a charge of +1 and 1.21 eV or less at 0. A bound isn't a run's energy, but that of the next charge with a weakly bound carrier added. Counted from the valence-band top, the runs put the level (+1/−1) at 0.08 eV.", "With the Fermi level less than 0.30 eV below the conduction-band bottom its energy is below zero, so it would form until it had pushed the Fermi level back.", "The level (−1/−3) lies inside r²SCAN's own conduction band, and would leave the gap if it moved with that edge to HSE06's. Only the nearest neighbours are listed, so longer bonds may be left out."]}, "run_times": {"this_property": ["Our DFT code, r²SCAN single point (4 atoms, 144 k-points): 5 s on 4 vCPUs (AMD EPYC).", "Our DFT code, HSE06 single point with band energies (4 atoms, 196 k-points, bands at 3 k-points): 34 s on 16 vCPUs (AMD EPYC).", "Our DFT code, r²SCAN single point with band energies (4 atoms, 243 k-points, bands at 4 k-points): 5 s on 4 vCPUs (AMD EPYC).", "Our DFT code, r²SCAN DFPT Γ-point phonons, permittivity and Born charges with their ground state (4 atoms, 196 k-points, 405-point k-mesh for the density and further k-points of its own for the field's response): 72 s on 4 vCPUs (AMD EPYC).", "pydefect, finite-size charge corrections, 29 runs: 2 to 3 s each on 4 vCPUs (AMD EPYC), summing to 73 s.", "Its runs, timed or not, include those on the perfect crystal, and any on an element, but not those behind its hull of competing phases."]}}